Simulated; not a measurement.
{"material": "amorphous Y₀.₈Sr₀.₂O₁.₀₂N₀.₂₅ on GaN", "family": "amorphous insulators on GaN and silicon carbide", "design": {"channel": "GaN", "host": "Y", "guest": "Sr", "share": 0.2, "nitrogen": 0.2}, "what": "band alignment of amorphous Y₀.₈Sr₀.₂O₁.₀₂N₀.₂₅ on GaN(0001)", "method": "The line-up is the mean of 10 stacks in r²SCAN, and the insulator's edges are the median of 6 vibrating cells in dielectric-dependent PBE0. All were quenched with the learned potential PET-MAD. The channel's edges are HSE06's, with spin–orbit coupling. The code is our DFT code, but for the channel's lattice and spin–orbit shift and the permittivity, which are VASP's. The interfaces are abrupt, with no interlayer. A stack has a gap if r²SCAN gives it over 0.3 eV at its one k-point. The others are averaged in, and the barriers are unsound if they are the majority. The optical permittivity is from r²SCAN in VASP.", "check_against_measurements": {"summary": "Barriers for holes were compared with 18 photoemission values from three groups, mostly of simple oxides on GaN. A change of insulator within one group's values was 0.63 eV off, against 1.03 eV for predicting no change, but among the metal oxides alone it was hardly better than predicting no change. Barriers for electrons failed the same check (1.6 eV off, no better than no change), and oxynitrides, the interface's own dipole and the other properties are unchecked.", "properties": {"barrier for holes": {"bar": "missed, with an error in a change of 0.63 eV, where 0.5 was allowed and predicting no change gives 1.03", "least_change_taken_as_resolved": "0.65 eV"}}, "failed": {"barrier for electrons": "an error in a change of 1.63 eV, against a bar of 0.50 and 1.60 for predicting no change"}}, "known_limit": "Against 12 measured cases on GaN and SiC, ten of this method's conduction edges were within about 0.8 eV, as often high as low. MgO's was about 3 eV too low, and that of an oxide of Al and Ti 1.5 eV too high. So a change in the barrier for electrons between insulators was no better than predicting none.", "caveats": ["By our own rule, a cell is partly crystallised if its cations' strongest Bragg peak is over half a perfect crystal's. Glassy ones have 0.15 to 0.4 of it, and some lie between.", "The hybrid's gaps of these glasses can miss those of real films by about 2 eV either way. Silica's is 9.9 eV against a measured 8.9 (Afanas'ev and Stesmans, 2000), and MgO's barriers on GaN are 2.3 eV for holes and 0.1 for electrons, against a measured 1.2 and 2.8 (Supardan and colleagues, 2019)."], "percent_of_stacks_with_a_gap": 80.0, "channel_gap_ev": 3.154, "values": {"electron_barrier_ev": 0.687, "hole_barrier_ev": -0.244, "insulator_gap_ev": 3.598, "density_g_cm3": 4.74, "optical_permittivity": 4.148}, "standard_errors_of_sampling": {"electron_barrier_ev": 0.132, "hole_barrier_ev": 0.122, "insulator_gap_ev": 0.054, "density_g_cm3": 0.019, "optical_permittivity": 0.013}, "partly_crystallised_but_counted_with_the_rest": {"stacks": "4 of 10", "cells_of_the_glass": "2 of 6"}, "definitions": "The barrier for holes is the channel's valence edge less the insulator's, and that for electrons is the insulator's conduction edge less the channel's. By our own rule, the glass's valence edge passes over one filled level for every 20 anions, which in oxides usually puts it 0.2 to 0.7 eV under the highest, and with nitrogen can put it further. Its conduction edge passes over up to as many empty levels that are spread over fewer than ten atoms.", "run_times": ["r²SCAN and HSE06 on the channel's crystal in our DFT code (4 atoms): 11 s on 16 vCPUs (Intel Xeon).", "melt, quench and vibrations of the glass with PET-MAD, 6 runs (100 atoms): 846 to 2,064 s each on 4 vCPUs (AMD EPYC, Intel Xeon).", "r²SCAN relaxation of the glass in our DFT code, 6 runs (100 atoms): 187 to 1,008 s each on 16 vCPUs (Intel Xeon).", "levels of the glass in our DFT code, once with HSE06 and twice with dielectric-dependent PBE0, 6 runs (100 atoms): 358 to 815 s each on 16 vCPUs (Intel Xeon).", "melt and quench of the insulator on the channel with PET-MAD, 10 runs (281 atoms): 1,152 to 2,495 s each on 16 vCPUs (AMD EPYC, Intel Xeon).", "r²SCAN relaxation of the stack in our DFT code, 10 runs (371 atoms): 714 to 1,581 s each on 16 vCPUs (Intel Xeon)."]}